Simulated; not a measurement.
{"formula": "LaMg3", "space_group": "Fm-3m", "property": "relaxed structure and formation energy", "method": {"name": "r²SCAN", "program": "dft", "known_error": "On alloys and other crystals with few anions or none in our tests, it missed measured formation enthalpies by 0.05 eV per atom and volumes by 1.5% on average."}, "notes": ["A learned potential took the relaxation's first steps, and DFT finished it. No distortion of lower symmetry was looked for, except any that an order of spins or orbitals brings, so the crystal may be unstable against one.", "The hull is built from a list of measured and predicted phases of these elements, in the same method. Most of those were relaxed by a learned potential and then loosely by DFT, which in a few left the potential's cell as it was.", "The states at the Fermi level are averaged over about 0.1 eV.", "A label such as Mg1 counts that element's sites, in the structure's order.", "The formation energy is relative to double hcp La and hcp Mg."], "caution": "Some of these results are doubtful; see the notes after them.", "values": {"formation_energy_eV_per_atom": -0.153, "energy_above_hull_meV_per_atom": 0, "cohesive_energy_eV_per_atom": 2.42, "band_gap_eV": 0.0, "states_at_fermi_level_per_eV_per_atom": 0.47, "unenhanced_sommerfeld_coefficient_mJ_per_K2_per_mol_of_atoms": 1.11, "density_g_per_cm3": 3.33, "volume_Å3_per_atom": 26.38, "magnetic_order": "none", "dimensions_of_bonding": 3, "is_polar": false, "nearest_neighbours_Å": {"La–Mg": 3.25, "Mg–Mg": 3.25}, "neighbours": {"La": "14 Mg (8 at 3.25 and 6 at 3.75 Å)", "Mg1": "8 Mg at 3.25 Å and 6 La at 3.75 Å", "Mg2": "4 La at 3.25 Å and 4 Mg at 3.25 Å"}, "lowest_mixture_of_other_formulas": [{"formula": "LaMg2", "space_group": "Fd-3m", "share_of_atoms": 0.635, "formation_energy_eV_per_atom": -0.15, "structure_is_from": "the Materials Project"}, {"formula": "La2Mg17", "space_group": "P6_3/mmc", "share_of_atoms": 0.365, "formation_energy_eV_per_atom": -0.093, "structure_is_from": "the Materials Project"}], "energy_above_that_mixture_meV_per_atom": -24}, "measured": ["Measured at an unlisted temperature: a = 7.480 Å (Zeitschrift für Metallkunde 38, 1, 1947; COD 1539226). Cells that old were often given in kX units, and so may be 0.2% too short. The relaxed volume is 0.8% larger.", "The measured melting point is about 1070 K (quoted by Das et al., arXiv:1011.5414, 2010).", "Measured: Sommerfeld coefficient 0.925 mJ/(K²·mol of atoms) (specific heat).", "Measured: band gap 0 eV (a metal, no gap).", "Measured: formation enthalpy -51.7 kJ/mol (DO3).", "Measured: formation enthalpy -53.6 kJ/mol.", "Measured: formation enthalpy -12.9 kcal/mol (298 K).", "Measured: volume 26.16 Å³/atom (diffraction).", "Measured: volume 26.29 Å³/atom (diffraction)."], "structure": {"cell": {"a": 7.501}, "sites": [["La", "4a", 0, 0, 0], ["Mg", "4b", 0.5, 0.5, 0.5], ["Mg", "8c", 0.25, 0.25, 0.25]], "relaxed_in": "r²SCAN", "before_relaxation": {"source": "a measured one from the Crystallography Open Database", "space_group": "Fm-3m", "cell": {"a": 7.48}, "sites": [["La", "4a", 0, 0, 0], ["Mg", "4b", 0.5, 0.5, 0.5], ["Mg", "8c", 0.25, 0.25, 0.25]]}}, "notes_on_the_results": {"notes": ["Learned potentials relaxed some other structures of this formula and put them higher, and DFT didn't calculate them, so one may still be lower. The nearest is in space group P6_3/mmc, and is estimated to lie about 45 meV per atom higher.", "The relaxed crystal is itself among the listed phases, one from the Materials Project, and the Materials Project or the COD lists a sample in its space group.", "No lower state came from starting with parallel or opposed spins."]}, "run_times": {"relaxation_and_ground_state": ["r²SCAN single point, 8 runs: from 2 s (4 atoms, 7×7×7 k-mesh, light settings) to 28 s (8 atoms, 256 k-points, spin-polarised, light settings) on 4 vCPUs (AMD EPYC), summing to 76 s.", "r²SCAN relaxation, 2 runs (4 atoms, 3 steps): 7 s (7×7×7 k-mesh) and 9 s (2,000 k-points) on 4 vCPUs (AMD EPYC).", "r²SCAN single point with band energies (4 atoms, 432 k-points, bands at 83 k-points): 2 s on 4 vCPUs (AMD EPYC).", "Together these used 6.3 vCPU-minutes."]}}